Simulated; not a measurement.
{"material": "amorphous SiO₂/largely crystalline HfO₂ with an oxide layer of Sm, at 3.6×10¹⁴ cations/cm²", "family": "thinner and thicker dipole layers between amorphous silica and largely crystalline hafnia", "design": {"dopant": "Sm", "codopant": null, "share": 50, "cations": 4}, "added_cations_1e14_per_cm2": {"Sm": 3.63}, "method": "Learned potentials made this structure. NEP89 quenched the two films, and PET-MAD relaxed them, and then, with every mass set to 25 u, melted the middle of the stack at 5000 K, held it at 3200 K for 4.5 ps, cooled it to 1400 K in 9 ps and then to 100 K, and relaxed it. r²SCAN in our DFT code at 500 eV (PAW, Γ point, dipole correction) then relaxed it for up to 12 steps, towards 0.12 eV/Å. Atoms tagged 0 stayed where the potentials put them, and those tagged 2 moved as one body. The undoped stacks' and crystalline oxides' values were calculated beforehand in our DFT code, with the same PAW files. A threshold shift is the vacuum step of a blank, which is the same stack with a layer of HfO₂, less this stack's. The learned potential is poor for open 4f shells, so it melted Y in place of Sm, and only the DFT relaxation tells the two apart. There Sm is trivalent, with its 4f electrons held in the core, so their levels are left out of the gap. The blank's layer has as many cations as this one. What HSE06 adds to the blank is taken from a blank with eight. No cell was tested for whether bonds still join the silica to the hafnia.", "check_against_measurements": "At this dose the method failed its check. With La, Al and Y, mean shifts from the blank were 0.165 V off, where predicting no shift gives 0.166, though the three came out in the measured order. From the stack with no layer, which wasn't the check's zero, they were 0.05 V off. The measured values were interpolated or scaled from other doses, and the other elements and quantities are unchecked at this one. No measured shift was compared for Sm.", "limits": "There is no silicon channel, gate metal or fixed charge, and the layer was put at the interface by hand. The potentials have no explicit long-range electrostatics. PET-MAD's energies favour large dipoles more than r²SCAN's do, so it probably exaggerates differences between layers. The slab's free faces can set its gap. The melt's height is fixed by an assumed volume for each oxide, which the added thickness mostly repeats.", "note": "This is one small glass. Its step scatters from glass to glass by 0.6 to 1.2 V, depending on the layer, so only the mean of many is a prediction. A state's shares are as our DFT code divides it among the atoms, and another division would give other shares.", "caution": "Some of these results are doubtful; see the notes after them.", "zero_of_the_shifts": "The blank only adds HfO₂ to HfO₂, which should shift nothing, yet its vacuum step lies 0.21 ± 0.05 V from that of the stack with no layer, for an unknown cause. So the zero of these shifts is unsure by about that much, and those from the blank were mostly more negative than the measured ones.", "threshold_shift_of_all_cells_V": {"mean": -0.344, "standard_error": 0.074, "cells": 128, "mean_from_the_stack_with_no_layer": -0.13}, "r2SCAN": {"vacuum_step_hafnia_less_silica_eV": -0.409, "slab_gap_eV": 4.396, "highest_filled_state_shares": {"Si": 0.02, "O": 0.95, "Hf": 0.03, "Sm": 0.0}, "lowest_empty_state_shares": {"Si": 0.0, "O": 0.4, "Hf": 0.6, "Sm": 0.0}, "threshold_shift_V": -1.549, "largest_force_left_eV_per_angstrom": 0.157, "dopants": {"Sm": {"effective_coordination_number": 5.03, "oxygen_bond_angstrom": 2.326, "share_of_its_oxygens_on_Si": 0.5, "share_of_its_oxygens_on_Hf": 0.56}}, "Si_O_Si_bridges": 44, "oxygens_on_one_Si": 8, "O_O_bonds": 0}, "structure_from_the_learned_potentials": {"cell_angstrom": [10.5, 10.5, 28.0], "elements": "Si Si Si O Si O Si O O O O Si Si Si Si O O Si O Si Si O O Si O Si O O Si O O Si O Si O Si Si O Si Si Si O O O O O O O O Si O O O O Si O O O O O O O O O O O O O O O O O O Hf Hf O O O O O O O O O Hf O O O O O O O O Hf O O O Hf O Hf O O Hf O Hf Hf Hf O O O Hf O O Hf Hf O O Hf O O Hf Hf O O O Hf Hf O O Hf Hf O Hf O O O O Hf Hf O O Hf O O O O O Sm Sm Sm O O O Sm", "tags": "1011110001110111010111011010011010000100011100000101010010010000010101112111121121112221222121112212112211222222221122221121211112112121121212211111111111", "positions_angstrom": [[3.612, 5.592, 11.325], [4.583, 10.281, 6.339], [6.237, 6.646, 11.492], [8.625, 2.264, 12.597], [8.26, 8.865, 11.947], [8.344, 3.814, 10.3], [7.96, 3.932, 8.725], [3.571, 0.845, 5.581], [2.392, 4.998, 7.843], [8.016, 8.139, 16.16], [5.848, 6.669, 9.925], [8.851, 8.873, 14.911], [2.43, 1.911, 6.098], [3.146, 0.648, 11.69], [5.039, 2.748, 10.746], [3.001, 0.634, 10.058], [4.439, 0.126, 7.942], [1.604, 1.748, 13.787], [9.932, 1.533, 7.598], [8.687, 5.056, 11.284], [7.969, 1.431, 11.402], [4.729, 6.484, 12.242], [4.771, 2.489, 9.12], [0.931, 4.794, 13.018], [4.053, 2.044, 11.865], [3.667, 1.329, 8.744], [3.185, 6.236, 9.921], [2.744, 3.464, 5.67], [8.448, 7.494, 6.896], [10.081, 4.878, 12.075], [3.951, 10.007, 12.457], [3.612, 7.319, 6.626], [2.278, 5.436, 12.242], [7.721, 10.218, 6.158], [0.664, 5.128, 5.978], [2.115, 6.365, 8.675], [6.062, 6.389, 8.365], [6.485, 2.124, 11.084], [2.249, 4.91, 6.218], [8.604, 1.15, 8.451], [9.87, 1.815, 5.994], [4.606, 4.296, 11.068], [9.415, 8.588, 10.772], [8.812, 6.241, 10.193], [9.361, 3.34, 5.656], [0.924, 1.578, 5.529], [7.606, 2.42, 8.266], [9.434, 7.773, 8.174], [8.337, 8.736, 5.856], [9.791, 7.406, 9.692], [4.711, 6.505, 7.505], [1.692, 0.869, 12.407], [7.852, 10.403, 7.77], [7.753, 10.402, 11.957], [9.651, 4.77, 6.4], [9.295, 4.494, 7.973], [0.777, 6.752, 9.535], [6.132, 10.405, 5.812], [3.072, 6.178, 5.57], [7.272, 5.484, 12.028], [4.128, 8.732, 6.04], [7.008, 7.414, 7.59], [8.808, 6.131, 6.066], [6.715, 4.896, 8.354], [2.352, 7.602, 7.636], [8.754, 8.291, 13.366], [8.712, 0.802, 5.414], [0.507, 5.444, 14.414], [2.51, 1.845, 7.725], [8.838, 1.085, 10.041], [6.846, 8.091, 11.729], [0.412, 1.495, 14.847], [8.764, 1.692, 22.512], [3.443, 7.082, 18.388], [8.685, 10.226, 18.528], [1.951, 10.491, 16.792], [5.468, 8.687, 15.095], [8.733, 3.443, 20.558], [1.487, 3.288, 13.257], [5.946, 1.903, 15.119], [1.079, 8.678, 22.586], [7.51, 8.47, 18.601], [5.698, 5.075, 15.213], [2.266, 5.424, 18.252], [4.888, 5.18, 21.042], [8.767, 8.684, 22.522], [8.731, 10.431, 20.566], [9.866, 5.144, 18.974], [6.008, 3.434, 20.746], [3.518, 1.685, 22.524], [8.736, 6.942, 20.556], [2.039, 1.718, 18.613], [0.763, 6.936, 20.756], [3.022, 3.526, 18.433], [1.544, 3.511, 16.857], [6.841, 3.161, 17.925], [3.519, 8.675, 22.512], [7.477, 6.933, 22.138], [9.372, 2.858, 16.597], [10.144, 5.188, 21.043], [4.376, 3.358, 16.883], [7.724, 5.467, 17.666], [7.472, 3.438, 22.138], [3.484, 6.914, 20.564], [8.932, 6.938, 18.308], [3.243, 10.446, 18.406], [10.144, 8.683, 21.055], [3.478, 10.437, 20.567], [3.479, 3.424, 20.558], [3.517, 5.171, 22.518], [10.144, 1.686, 21.05], [1.077, 1.686, 22.58], [1.074, 5.186, 22.576], [7.475, 10.435, 22.146], [6.136, 8.834, 17.082], [2.514, 7.367, 16.392], [0.756, 3.436, 20.76], [2.228, 10.432, 22.156], [6.328, 8.681, 22.57], [0.757, 10.433, 20.772], [8.766, 3.569, 18.36], [5.871, 4.961, 17.217], [6.323, 5.184, 22.567], [2.211, 8.67, 18.634], [8.764, 5.192, 22.509], [1.396, 5.508, 16.228], [5.698, 1.681, 17.178], [9.718, 1.728, 18.891], [4.598, 1.627, 18.901], [2.227, 6.928, 22.149], [0.804, 8.775, 16.966], [4.753, 8.799, 18.829], [4.887, 1.685, 21.048], [10.055, 8.678, 18.863], [6.325, 1.691, 22.571], [9.95, 10.447, 17.057], [10.491, 6.809, 17.044], [4.895, 8.679, 21.045], [0.635, 1.638, 17.037], [6.003, 10.435, 20.762], [10.442, 8.767, 15.186], [2.228, 3.432, 22.147], [6.009, 6.93, 20.747], [4.689, 5.117, 18.899], [5.125, 6.929, 17.075], [4.617, 10.45, 16.79], [7.084, 0.262, 17.475], [8.637, 1.84, 14.687], [4.371, 6.836, 14.892], [4.83, 0.071, 14.347], [8.176, 10.346, 14.806], [3.032, 5.136, 15.065], [3.072, 1.581, 14.514], [4.254, 3.464, 14.611]]}, "structure_after_r2SCAN": {"cell_angstrom": [10.5, 10.5, 28.0], "elements": "Si Si Si O Si O Si O O O O Si Si Si Si O O Si O Si Si O O Si O Si O O Si O O Si O Si O Si Si O Si Si Si O O O O O O O O Si O O O O Si O O O O O O O O O O O O O O O O O O Hf Hf O O O O O O O O O Hf O O O O O O O O Hf O O O Hf O Hf O O Hf O Hf Hf Hf O O O Hf O O Hf Hf O O Hf O O Hf Hf O O O Hf Hf O O Hf Hf O Hf O O O O Hf Hf O O Hf O O O O O Sm Sm Sm O O O Sm", "tags": "1011110001110111010111011010011010000100011100000101010010010000010101112111121121112221222121112212112211222222221122221121211112112121121212211111111111", "positions_angstrom": [[3.639, 5.656, 11.262], [4.583, 10.281, 6.339], [6.317, 6.65, 11.468], [8.766, 2.282, 12.516], [8.286, 8.948, 11.871], [8.427, 3.848, 10.269], [7.96, 3.932, 8.725], [3.571, 0.845, 5.581], [2.392, 4.998, 7.843], [8.369, 8.476, 16.046], [5.9, 6.683, 9.918], [9.061, 9.181, 14.721], [2.43, 1.911, 6.098], [3.285, 0.538, 11.682], [5.097, 2.748, 10.713], [3.034, 0.607, 10.055], [4.439, 0.126, 7.942], [1.996, 2.001, 13.691], [9.932, 1.533, 7.598], [8.755, 5.068, 11.274], [8.046, 1.5, 11.351], [4.794, 6.496, 12.16], [4.771, 2.489, 9.12], [1.055, 4.91, 12.918], [4.323, 1.849, 11.814], [3.667, 1.329, 8.744], [3.274, 6.252, 9.829], [2.744, 3.464, 5.67], [8.448, 7.494, 6.896], [10.149, 4.879, 12.039], [4.091, 9.868, 12.408], [3.612, 7.319, 6.626], [2.267, 5.703, 12.098], [7.721, 10.218, 6.158], [0.664, 5.128, 5.978], [2.115, 6.365, 8.675], [6.062, 6.389, 8.365], [6.606, 2.265, 11.018], [2.249, 4.91, 6.218], [8.604, 1.15, 8.451], [9.87, 1.815, 5.994], [4.528, 4.245, 11.148], [9.414, 8.697, 10.679], [8.843, 6.306, 10.242], [9.361, 3.34, 5.656], [0.924, 1.578, 5.529], [7.606, 2.42, 8.266], [9.434, 7.773, 8.174], [8.337, 8.736, 5.856], [9.816, 7.449, 9.688], [4.711, 6.505, 7.505], [1.911, 0.931, 12.45], [7.852, 10.403, 7.77], [7.618, 10.465, 11.86], [9.651, 4.77, 6.4], [9.295, 4.494, 7.973], [0.798, 6.776, 9.548], [6.132, 10.405, 5.812], [3.072, 6.178, 5.57], [7.307, 5.452, 11.996], [4.128, 8.732, 6.04], [7.008, 7.414, 7.59], [8.808, 6.131, 6.066], [6.715, 4.896, 8.354], [2.352, 7.602, 7.636], [8.881, 8.434, 13.256], [8.712, 0.802, 5.414], [0.626, 5.532, 14.314], [2.51, 1.845, 7.725], [8.901, 1.08, 10.022], [6.907, 8.096, 11.734], [0.784, 1.934, 14.74], [9.116, 2.22, 22.2], [3.729, 7.575, 18.102], [8.995, 10.781, 18.219], [2.224, 10.993, 16.586], [5.919, 9.137, 14.879], [9.086, 3.971, 20.246], [1.819, 3.476, 12.971], [6.367, 2.419, 14.794], [1.431, 9.206, 22.274], [7.817, 9.055, 18.372], [5.957, 5.671, 14.896], [2.595, 5.904, 17.971], [5.24, 5.708, 20.73], [9.119, 9.212, 22.21], [9.083, 10.959, 20.254], [10.201, 5.688, 18.653], [6.36, 3.962, 20.434], [3.87, 2.213, 22.212], [9.089, 7.47, 20.244], [2.398, 2.21, 18.411], [1.116, 7.464, 20.445], [3.415, 4.0, 18.146], [1.95, 3.954, 16.622], [7.174, 3.65, 17.488], [3.871, 9.203, 22.2], [7.83, 7.461, 21.826], [9.802, 3.475, 16.408], [10.496, 5.716, 20.731], [4.707, 3.87, 16.529], [7.983, 5.984, 17.478], [7.824, 3.966, 21.826], [3.837, 7.442, 20.252], [9.22, 7.479, 17.978], [3.572, 10.939, 18.128], [10.496, 9.211, 20.743], [3.83, 10.965, 20.255], [3.831, 3.952, 20.246], [3.869, 5.699, 22.206], [10.496, 2.214, 20.738], [1.429, 2.214, 22.268], [1.426, 5.714, 22.264], [7.827, 10.963, 21.834], [6.413, 9.336, 16.88], [2.746, 7.875, 16.103], [1.108, 3.964, 20.448], [2.581, 10.96, 21.844], [6.68, 9.209, 22.258], [1.109, 10.961, 20.46], [9.042, 4.135, 18.093], [6.164, 5.478, 16.871], [6.675, 5.712, 22.256], [2.527, 9.165, 18.34], [9.116, 5.72, 22.197], [1.669, 5.925, 16.017], [5.969, 2.18, 16.81], [10.054, 2.231, 18.609], [4.935, 2.185, 18.584], [2.579, 7.456, 21.837], [1.095, 9.281, 16.657], [5.069, 9.303, 18.565], [5.239, 2.213, 20.736], [10.38, 9.241, 18.502], [6.677, 2.219, 22.259], [10.159, 11.03, 16.657], [10.795, 7.318, 16.738], [5.247, 9.207, 20.734], [0.972, 2.168, 16.889], [6.355, 10.963, 20.45], [10.667, 9.261, 14.876], [2.58, 3.96, 21.835], [6.362, 7.458, 20.435], [5.02, 5.598, 18.585], [5.372, 7.452, 16.803], [4.957, 10.908, 16.542], [7.432, 0.823, 17.112], [8.938, 2.104, 14.727], [4.495, 7.464, 14.546], [5.691, 0.43, 13.746], [8.217, 10.567, 14.507], [3.242, 5.607, 14.798], [3.49, 1.941, 14.315], [4.576, 3.961, 14.188]]}, "notes_on_the_results": {"known_limit": "Where our DFT code holds a lanthanide's 4f shell in the core, it uses pslibrary's PAW files with an added f projector. That projector was set by agreement with VASP, so a repeat in VASP isn't wholly independent. "}, "run_times": ["melt and quench of 2 cells with the learned potential PET-MAD, 64 runs (154 atoms): 2,962 to 6,970 s each on 4 vCPUs (AMD EPYC).", "r²SCAN relaxation in our DFT code, 128 runs (154 atoms): 125 to 928 s each on 16 vCPUs (AMD EPYC, Intel Xeon).", "HSE06 single point in our DFT code, 4 runs (154 atoms): 391 to 704 s each on 16 vCPUs (AMD EPYC, Intel Xeon)."]}